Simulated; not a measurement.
{"formula": "Ga4SnS7", "space_group": "Pc", "property": "point defect", "of": {"defect": "S vacancy", "site": ["S", "2a", 0.3629, 0.4198, 0.6924]}, "method": {"name": "DD-RSH-CAM supercell at one k-point, with the atoms held where r²SCAN left them after a search in PBEsol, and corrected for its size", "program": "VASP 6.6.1, with our DFT code for the band gap and the permittivities, and pydefect 0.10.1 for the correction", "known_error": "Seven anion vacancies' levels were 0.2 eV from measured ones on average."}, "notes": ["The remaining notes are on the crystal's structure and ground state.", "The gap in r²SCAN is typically 20 to 30% too narrow, by our tests."], "values": {"host_band_gap_eV": 3.78, "stable_charges": [2, 0, -2], "further_charges_may_be_stable": true, "transition_levels": [{"charges": "+2/0", "above_valence_band_eV": 1.21, "below_conduction_band_eV": 2.57}, {"charges": "0/-2", "above_valence_band_eV": 2.95, "below_conduction_band_eV": 0.83}]}, "structure": {"cell": {"a": 7.31, "b": 6.42, "c": 12.515, "beta": 106.36}, "sites": [["Ga", "2a", 0, 0.0605, 0], ["Ga", "2a", 0.2491, 0.4251, 0.508], ["Ga", "2a", 0.3703, 0.2469, 0.2424], ["Ga", "2a", 0.5044, 0.0726, 0.0022], ["Sn", "2a", 0.8489, 0.3677, 0.1984], ["S", "2a", 0.0916, 0.0642, 0.1915], ["S", "2a", 0.2163, 0.2435, 0.9294], ["S", "2a", 0.3629, 0.4198, 0.6924], ["S", "2a", 0.4771, 0.2628, 0.4367], ["S", "2a", 0.6029, 0.0608, 0.1935], ["S", "2a", 0.7325, 0.2586, 0.9565], ["S", "2a", 0.9626, 0.2702, 0.4358]], "relaxed_in": "r²SCAN", "starting_structure": "a measured one from the Crystallography Open Database"}, "ground_state": {"method": "r²SCAN", "program": "our DFT code", "energy_above_hull_meV_per_atom": 0, "magnetic_order": "none"}, "notes_on_the_results": {"notes": ["Charges from +2 to −4 were calculated, in a supercell of 48 atoms whose images lie 9.7 Å apart. There, at one mean-value k-point, away from Γ, VASP relaxed 21 defect structures with PBEsol, and then, with r²SCAN, the best at each charge that the defect held. A relaxation stops, often at its first step in the second functional, once it is predicted to gain under 4 meV more in the first or 8 meV in the second, and that gain is counted. One that runs out of steps may have up to 50 meV left. The size correction (after Kumagai and Oba) uses a static permittivity of 8 to 21 by axis. Of three sites it is on the one that is lowest at a charge of +2, by 0.31 and 0.94 eV in PBEsol. Its other charges were started only there, and on another site its levels may differ. Of the seven sites that S has, only three were calculated.", "VASP then ran DD-RSH-CAM on eight of the defect's structures and on the perfect cell, with the atoms held. Those are the states that were stable in r²SCAN or might become so, and the hybrid hasn't tested any other charge. The valence-band top is the perfect cell's highest level, moved by r²SCAN's step from its k-point to the true top, and the gap of 3.8 eV is DD-RSH-CAM's by our DFT code. These values leave out spin–orbit coupling, which hardly changes the ground state's gap. DD-RSH-CAM's share of exact exchange falls from 100% at short range to 18% at long range, which is the inverse of the crystal's electronic permittivity, and is half way between at 0.4 Å.", "As the Fermi level rises through the gap, the defect's charge goes from +2 to 0, then −2. (+2/0) lies 1.21 eV above the valence-band top and 2.57 eV below the conduction-band bottom. It takes more than one electron at once (negative U), and there the charge +1 lies 0.52 eV higher. (0/−2) lies 2.95 eV above the valence-band top and 0.83 eV below the conduction-band bottom. It takes more than one electron at once, but there the charge −1 lies 0.02 eV higher, so near that a negative U isn't shown.", "Counting from the valence-band top, the study from r²SCAN's energies, in HSE06's gap of 3.2 eV, has (+2/0) at 0.80 eV; (0/−1) at 2.44 eV; (−1/−2) at 2.51 eV. That puts (+2/0) 2.45 eV, (0/−1) 0.80 eV and (−1/−2) 0.73 eV below HSE06's conduction-band bottom.", "At a charge of +2, its 2 nearest Ga (at first 2.22 Å away) move about 0.7 Å outwards. At a charge of 0, its 2 nearest Ga (at first 2.22 Å away) move about 0.4 Å inwards. At a charge of −2, its 2 nearest Ga (at first 2.22 Å away) move by 0.3 to 0.7 Å inwards."]}, "run_times": {"this_property": ["Our DFT code, r²SCAN DFPT permittivity and Born charges with their ground state (24 atoms, 36 k-points, further k-points of its own for the field's response): 62 s on 16 vCPUs (AMD EPYC).", "Our DFT code, RPA@r²SCAN dielectric matrix at one q-point with its ground state (24 atoms, 2 k-points, 2,351 empty bands, 100 eV screening cutoff): 2.1 min on 16 vCPUs (AMD EPYC).", "Our DFT code, DD-RSH-CAM single point (24 atoms, 24 k-points): 2.4 min on 32 vCPUs (AMD EPYC).", "Our DFT code, DD-RSH-CAM's screened stand-in single point with band energies (24 atoms, 24 k-points, bands at 2 k-points): 4.4 min on 32 vCPUs (AMD EPYC).", "Our DFT code, r²SCAN single point (24 atoms, 24 k-points): 23 s on 4 vCPUs (AMD EPYC).", "Our DFT code, HSE06 single point with band energies (24 atoms, 24 k-points, bands at 2 k-points): 3.1 min on 32 vCPUs (AMD EPYC).", "Our DFT code, r²SCAN single point with band energies (24 atoms, 36 k-points, bands at 4 k-points): 13 s on 16 vCPUs (AMD EPYC).", "Our DFT code, r²SCAN DFPT Γ-point phonons, permittivity and Born charges with their ground state (24 atoms, 36 k-points, further k-points of its own for the field's response): 2.8 min on 16 vCPUs (AMD EPYC).", "pydefect, finite-size charge corrections, 37 runs: 2 to 4 s each on 4 vCPUs, summing to 1.7 min.", "Its runs, timed or not, include those on the perfect crystal, and the semilocal search for the defect's structures."]}}